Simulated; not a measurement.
{"formula": "CsK2Sb", "space_group": "Fm-3m", "property": "dielectric response", "method": {"name": "r²SCAN perturbation theory for the field, and r²SCAN+rVV10 finite displacements for the vibrations, at 0 K", "program": "dft", "known_error": "In our tests against measurements, in r²SCAN, electronic permittivities of main-group and closed-shell compounds were typically 4% too high (65 crystals), and static ones under 20 were 4% off (85, mostly measured at room temperature)."}, "notes": ["The indices and the reflectance, at normal incidence, hold well below the gap and above the vibrations, and the polarisability is by Clausius and Mossotti's relation.", "The listed frequencies are harmonic, at Γ and transverse, with each degenerate set given once. Stability away from Γ wasn't calculated.", "The values leave out spin–orbit coupling.", "The remaining notes are on the crystal's structure and ground state.", "The gap in r²SCAN+rVV10 is typically 20 to 30% too narrow, by our tests.", "With spin–orbit coupling a gap in r²SCAN+rVV10 is usually too narrow, so it needn't be nearer the real one than the gap without."], "structure": {"cell": {"a": 8.547}, "sites": [["Cs", "4a", 0, 0, 0], ["K", "8c", 0.25, 0.25, 0.25], ["Sb", "4b", 0.5, 0.5, 0.5]], "relaxed_in": "r²SCAN+rVV10", "starting_structure": "a calculated one from the Materials Project"}, "values": {"static_permittivity": 13.3, "electronic_permittivity": 6.1, "ionic_permittivity": 7.18, "refractive_index": 2.47, "principal_refractive_indices": [2.47, 2.47, 2.47], "birefringence": 0.0, "reflectance_below_the_gap": 0.179, "electronic_polarisability_Å3_per_formula_unit": 23.5, "static_permittivity_tensor": [[13.3, 0, 0], [0, 13.3, 0], [0, 0, 13.3]], "electronic_permittivity_tensor": [[6.1, 0, 0], [0, 6.1, 0], [0, 0, 6.1]], "born_charges_e": [{"site": "Cs", "mean": 1.15}, {"site": "K", "mean": 0.91}, {"site": "Sb", "mean": -2.98}], "infrared_active_frequencies_cm-1": [56, 105], "permittivity_that_each_adds": [5.0, 2.18], "other_optical_frequencies_cm-1": [114], "highest_polar_longitudinal_frequency_cm-1": 126}, "measured": ["Measured: refractive index 3.21 (at 532 nm).", "Measured: refractive index 2.34 (at 405 nm)."], "ground_state": {"method": "r²SCAN+rVV10", "program": "dft", "energy_above_hull_meV_per_atom": 0, "magnetic_order": "none"}, "notes_on_the_results": {"notes": ["Of the 7.18 that the ions add to the mean permittivity, 5.00 comes from the vibration at 56 cm⁻¹ (kinetic energy 55% Cs and 43% Sb) and 2.18 from that at 105 cm⁻¹ (74% K and 20% Sb). The polar vibrations' mean frequency, weighted by what each adds and taken over inverse squares, is 63 cm⁻¹.", "The lowest optical vibration's kinetic energy is 55% Cs and 43% Sb, and the highest one's 100% K.", "The structure's symmetry forbids piezoelectricity."]}, "run_times": {"this_property": ["r²SCAN+rVV10 finite-difference Γ-point phonons with their ground state (4 atoms, 5×5×5 k-mesh): 23 s on 4 vCPUs (Intel Xeon 6975P-C).", "r²SCAN DFPT permittivity and Born charges with their ground state (4 atoms, 5×5×5 k-mesh, further k-points of its own for the field's response): 33 s on 4 vCPUs (AMD EPYC).", "Together these used 3.7 vCPU-minutes."]}}